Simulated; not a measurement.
{"formula": "Li4Ba3Sn8", "space_group": "C2/m", "property": "plasma frequency and Fermi velocity", "method": {"name": "r²SCAN", "program": "The DFT code and BoltzTraP2 26.3.1", "known_error": "In our tests on 28 metals, its plasma frequencies missed the measured ones by 13% in the median and were mostly too high, most of all in the magnets Fe and FeSn, at 1.7 and 2.6 times the measured."}, "notes": ["BoltzTraP2 interpolated the bands from 2806 irreducible k-points. The sums over the Fermi surface are at 300 K, without spin–orbit coupling. The plasma frequency is Drude's, unscreened. All electrons are taken to have one mean free path λ, which isn't calculated. Correlations that make electrons heavier are left out."], "structure": {"cell": {"a": 18.7, "b": 6.743, "c": 6.863, "beta": 98.29}, "sites": [["Li", "4g", 0, 0.2178, 0], ["Li", "4i", 0.2123, 0, 0.6266], ["Ba", "2c", 0, 0, 0.5], ["Ba", "4i", 0.3227, 0, 0.1906], ["Sn", "4i", 0.1288, 0, 0.9561], ["Sn", "4i", 0.4842, 0, 0.701], ["Sn", "8j", 0.1495, 0.2687, 0.3017]], "relaxed_in": "r²SCAN", "starting_structure": "a calculated one from the Materials Project"}, "values": {"plasma_frequency_eV": 1.59, "rms_fermi_velocity_1e5_m_per_s": 4.44, "resistivity_times_mean_free_path_1e-16_ohm_m2": 90.2, "lowest_plasma_frequency_eV": 1.08, "highest_plasma_frequency_eV": 2.14, "resistivity_times_mean_free_path_along_best_axis_1e-16_ohm_m2": 54.0, "resistivity_times_mean_free_path_along_worst_axis_1e-16_ohm_m2": 170}, "ground_state": {"method": "r²SCAN", "program": "dft", "energy_above_hull_meV_per_atom": 0, "magnetic_order": "none"}, "notes_on_the_results": {"notes": ["The plasma frequency is 2.14 eV along b, 1.37 at 32° from the normal to the ab plane and 1.08 at 13° from [10−1], with a root mean square of 1.59. On their own k-mesh, these sums have 0.14 states per eV and atom at the Fermi level.", "The resistivity times λ is 54.0 × 10⁻¹⁶ Ω m² along b, 113 at 31° from the normal to the ab plane and 170 at 12° from [10−1], with a harmonic mean of 90.2."]}, "run_times": {"this_property": ["r²SCAN single point with band energies, 10 runs (15 atoms, 120 k-points): from 12 s (bands at 57 k-points) to 90 s (bands at 1,403 k-points) on 16 vCPUs (AMD EPYC), summing to 7.5 min.", "BoltzTraP2, band interpolation and Boltzmann transport, 5 runs (15 atoms): from 2 s (4 bands, 57 irreducible k-points) to 43 s (5 bands, 2,806 irreducible k-points) on 4 vCPUs (AMD EPYC), summing to 57 s.", "Together these used 2.1 vCPU-hours."]}}